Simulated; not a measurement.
{"formula": "C7H5CuN3O2", "space_group": "Pnma", "property": "lattice thermal conductivity", "of": {"temperature_K": 600}, "method": {"name": "the phonons' Boltzmann equation with three-phonon, four-phonon and isotope scattering but none by spins, and wave-like tunnelling between branches, on forces from r²SCAN+rVV10", "program": "The DFT code, phono3py 4.13 and FourPhonon 1.3, with our own scripts for the force constants", "known_error": "In our tests near 300 K, some in PBEsol, crystals that were too anharmonic for this method or had imaginary modes came out at 0.3 to 4 times the measured value."}, "notes": ["The forces are those of the ferromagnetic state that was calculated, at 0 K. Heat that the spins carry is left out, and so is their scattering of phonons. That scattering would lower the lattice's part, above all where the spins are disordered. In our test at 300 K, MnF₂, MnO and MnTe, and NiO and Fe₂O₃ with a U, came out at 0.7 to 1.4 times their measured conductivities, but Cr₂O₃ at 3.4 times.", "Wavevectors q are in the reciprocal axes of the conventional cell.", "The remaining notes are on the crystal's structure and ground state.", "r²SCAN makes azides too stable beside N₂. So an azide can seem stable though the real one would release energy by giving off N₂.", "Without a U, the gap in r²SCAN+rVV10 of a compound with moments on an open d shell can be several times too narrow.", "r²SCAN+rVV10 can choose the wrong magnetic order, or give one to a crystal that really has none."], "caution": "Some of these results are doubtful; see the notes after them.", "structure": {"cell": {"a": 6.586, "b": 7.018, "c": 16.054}, "sites": [["Cu", "4a", 0, 0, 0], ["C", "4c", 0.0288, 0.25, 0.3944], ["C", "4c", 0.3249, 0.25, 0.0651], ["C", "4c", 0.4022, 0.25, 0.3129], ["C", "8d", 0.1222, 0.0779, 0.3736], ["C", "8d", 0.1917, 0.5781, 0.8328], ["O", "8d", 0.2471, 0.0889, 0.0505], ["N", "4c", 0.2544, 0.25, 0.6759], ["N", "4c", 0.3447, 0.25, 0.6152], ["N", "4c", 0.4465, 0.25, 0.5523], ["H", "4c", 0.5474, 0.25, 0.2813], ["H", "8d", 0.0467, 0.5547, 0.3884], ["H", "8d", 0.1229, 0.055, 0.8137]], "relaxed_in": "r²SCAN+rVV10", "starting_structure": "a measured one from the Crystallography Open Database"}, "values": {"conductivity_W_per_m_K": null}, "ground_state": {"method": "r²SCAN+rVV10", "program": "dft", "energy_above_hull_meV_per_atom": 318, "magnetic_order": "ferromagnetic", "kind_of_order_is_decided_in_this_method": false}, "notes_on_the_results": {"notes": ["The conductivity isn't settled, since the calculation gives its phonons a mean width of 33.4% of their frequencies, counting none as over 100%, which is too wide for the method, whose limit is 8%. That width may be the method's error, since the crystal has stiff bonds, with phonons up to 3206 cm⁻¹, and where such bonds swing, as in a molecular ion, this method can overstate four-phonon scattering. Without four-phonon scattering, whose calculated rates are unsure once they are so high, the mean width would be 5.1%. The fitted force constants give no imaginary phonon.", "Much of the heat would pass by tunnelling between modes, which this method overestimates in a crystal of weakly bound layers, chains or molecules. The solution itself came to 1.93 W/(m K), as a mean over directions. That and the figures below may be far off, and count as no values. In our tests, crystals that were too anharmonic mostly came out at 0.4 to 0.9 times their measured conductivities, but CuI at 4 times. The force constants were fitted to the forces in 36 randomly displaced supercells, with Born charges found by perturbation theory with PBEsol+U, on the crystal as relaxed in that, with a U of 7 eV on Cu.", "By direction, the solution came to 1.83 W/(m K) along a, 2.90 along b and 1.06 along c. The lowest isn't settled, since much of it is tunnelling between modes, which this method overestimates across weakly bound layers or chains. The middle principal value, 1.83, may be too high, since 96% of it is tunnelling between modes, which this method overestimates across weakly bound chains or molecules.", "The heat capacity is 2.71 MJ/(m³ K). In displacements as large as classical thermal motion's, the cubic forces are 20% of the harmonic ones. The strongest bonds set that figure, which says little of a loosely held atom. Over all the modes, most of which carry little heat, the phonons' widths are on average 33.4% of their frequencies, and would be 5.1% without four-phonon scattering. Four-phonon collisions make 39% of the scattering of those that carry the heat.", "Half of the heat is carried by phonons below 32 cm⁻¹, and nine tenths below 300, in a spectrum that reaches 3206 and whose widest gap runs from 2158 to 3183. Half is carried by free paths of over 2.1 nm, in modes that hold 0.46% of the heat capacity. Half is carried by phonons that are faster than 1.8 km/s, and half by those that live longer than 1.2 ps. These medians follow whichever modes still carry the heat, so more scattering can raise them.", "By frequency, in steps of 50 cm⁻¹ from zero, the shares of the heat are 65, 5, 3, 2, 2, 13, 3, 0, 1 and 2%, with 4% above 500. By branch, counted from the lowest at each wavevector, the first 6 carry 18, 17, 20, 3, 5 and 3%, and the other 210 together 34%.", "These are the 8 modes with the largest shares of the heat on this mesh of 45 wavevectors, each with its number of equivalent wavevectors, its frequency, speed and lifetime, and their joint share: branch 2 at q = (0, 0, 1/3), ×2, 15 cm⁻¹, 2.0 km/s, 8.9 ps, 9.1%; branch 1 at q = (0, 0, 1/3), ×2, 14 cm⁻¹, 1.9 km/s, 9.7 ps, 8.5%; branch 3 at q = (1/5, 0, 1/3), ×4, 24 cm⁻¹, 2.0 km/s, 3.4 ps, 7.7%; branch 1 at q = (1/5, 0, 1/3), ×4, 15 cm⁻¹, 1.8 km/s, 3.4 ps, 7.2%; branch 3 at q = (0, 0, 1/3), ×2, 20 cm⁻¹, 2.7 km/s, 2.1 ps, 3.8%; branch 2 at q = (1/5, 0, 1/3), ×4, 23 cm⁻¹, 1.5 km/s, 1.8 ps, 2.9%; branch 3 at q = (2/5, 0, 1/3), ×4, 35 cm⁻¹, 2.0 km/s, 1.2 ps, 2.9%; branch 2 at q = (1/5, 0, 0), ×2, 20 cm⁻¹, 1.7 km/s, 2.3 ps, 2.7%. The modes nearest Γ also stand for the longer waves that the mesh misses, so their shares, and those of the lowest frequencies, depend on the mesh. The four-phonon rates are sampled at random, so the lifetime and share of a mode that is scattered mostly that way can be far off.", "It would be 8% higher without four-phonon scattering, the same with one isotope of each element, and the same by relaxation times. Tunnelling between modes gives 95% of it, or 1.8 W/(m K), which is left out of the shares of the heat above. In grains of 100 nm, whose walls scatter every phonon, it is 1.93 W/(m K), or 100% as much. That includes 1.8 W/(m K) of tunnelling, which was calculated again with the walls' scattering added to the modes' widths. Of the heat in those grains, tunnelling aside, half is carried below 33 cm⁻¹ and nine tenths below 300, and the lowest three branches carry 53%. Tunnelling isn't calculated again for the mean values without four-phonon scattering and with one isotope of each element, but is held at 1.8 W/(m K).", "By the fitted force constants, the lowest optical mode at Γ is 30 cm⁻¹, moving the atoms mostly along b, with 39% of its kinetic energy on Cu, 20% on O, 20% on C and 19% on N; and the lowest mode of the waves that double the cell, at q = (0, 0, 1/2), is 20 cm⁻¹, moving the atoms mostly along b, with 32% of its kinetic energy on C, 31% on Cu, 19% on N and 16% on O. Under 40 cm⁻¹ the fit can be off by tens of cm⁻¹, and can hide a weak instability. A mode can be low because its atoms are heavy, so these shares needn't show which atom is held most loosely.", "At 600 K its phonons are strongly damped. Heat then also shifts their frequencies, which is left out, and can change the value by a third or more. The widths and the four-phonon share may be too high, and the conductivity too low, since the crystal has stiff bonds, with phonons up to 3206 cm⁻¹, and where such bonds swing, as in a molecular ion, this method can overstate four-phonon scattering. Hydrogen's zero-point motion is large, and its effect on the force constants is left out. In our test, r²SCAN gave LiH 1.5 times its measured conductivity, and NaH 3 times a pressed pellet's.", "In its harmonic spectrum, by frozen waves, a mode at Γ or on the zone's boundary is too soft, beside the calculation's noise, to be sure of its frequency or that it's real.", "The remaining notes are on the crystal's structure and ground state.", "Its volume ends 8% smaller than in the measured structure from which it began. The calculation leaves out thermal and zero-point expansion.", "The magnetic order is undecided, since the lowest states are too close to rank with confidence."]}, "run_times": {"this_property": ["Drawing of randomly displaced supercells: 8 s on 4 vCPUs (AMD EPYC).", "r²SCAN+rVV10 single point, 40 runs (spin-polarised): from 48 s (216 atoms, 3 k-points) to 7.9 min (360 atoms, 2×2×2 k-mesh) on 16 vCPUs (Intel Xeon), summing to 1.7 h.", "PBEsol+U single point, 2 runs (72 atoms, 18 k-points, spin-polarised): 22 to 25 s each on 16 vCPUs (Intel Xeon).", "PBEsol+U search for the lowest filling of the orbitals (72 atoms, 4 k-points, spin-polarised, light settings): 7.6 min on 4 vCPUs (Intel Xeon).", "PBEsol+U relaxation, 3 runs (72 atoms, spin-polarised): from 23 s (12 k-points, 2 steps) to 1.9 min (18 k-points, 14 steps) on 16 vCPUs, summing to 2.7 min.", "PBEsol+U single point with band energies, 2 runs (72 atoms, 60 k-points, spin-polarised): 37 s (bands at 4 k-points) and 63 s (bands at 33 k-points) on 16 vCPUs (Intel Xeon).", "PBEsol+U DFPT permittivity and Born charges with their ground state (72 atoms, 18 k-points, further k-points of its own for the field's response, spin-polarised): 2.2 min on 16 vCPUs (Intel Xeon).", "phono3py and FourPhonon, phonon Boltzmann transport with three-phonon scattering and randomly sampled four-phonon processes, after a fit of force constants to given forces (72 atoms, 45 three-phonon q-points): 18 min on 16 vCPUs (AMD EPYC).", "Together these used 34 vCPU-hours."]}}